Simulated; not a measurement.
{"formula": "Ti3Pd4Sn", "space_group": "Pmma", "property": "Mössbauer parameters", "of": {"nucleus": "119Sn"}, "method": {"name": "r²SCAN", "program": "dft", "known_error": "In our tests its isomer shifts missed 27 measured ones by 0.12 mm/s on average, and its splittings were typically a quarter off, and too large for tin(II)."}, "notes": ["The parameters are for atoms at rest. Velocities are for the γ ray of 23.87 keV. The splitting has the sign of eQVzz, for the excited level's tabulated quadrupole moment Q of −132 mb (Stone, IAEA, INDC(NDS)-0833, 2021).", "The hyperfine field rests on the calculated magnetic order, leaves out its orbital and dipolar parts, and isn't given as a value. At Sb in Pd₂MnSb it was 15% too large (Phys. Rev. C 13, OSTI 7362589).", "The isomer shift is against CaSnO₃ or SnO₂, from the density at the nucleus by a straight line that is fitted to the measured shifts of 27 sites. How well it ranks similar crystals hasn't been tested.", "Spin–orbit coupling is left out, which can move the gradients at and beside Sn. In our tests it moved some heavy elements' by next to nothing, and Bi's in Bi₂Se₃ by over half.", "The gradients are those of the magnetic state, whose order, uneven filling of the orbitals or slight distortion can give a site a gradient or an asymmetry that the structure's symmetry forbids.", "The remaining notes are on the crystal's structure and ground state.", "r²SCAN can give a metal moments that are too large, or that the real one lacks, and can choose the wrong order."], "caution": "The crystal's structure or ground state is in some doubt; see the notes after the results.", "structure": {"cell": {"a": 9.31, "b": 5.734, "c": 4.813}, "sites": [["Ti", "2a", 0, 0, 0], ["Ti", "2e", 0.25, 0, 0.3976], ["Ti", "2f", 0.25, 0.5, 0.4072], ["Pd", "4h", 0, 0.2431, 0.5], ["Pd", "4k", 0.25, 0.2425, 0.8809], ["Sn", "2b", 0, 0.5, 0]], "relaxed_in": "r²SCAN", "starting_structure": "a calculated one from the Alexandria database"}, "values": {"sites": {"Sn": {"isomer_shift_mm_per_s": 1.41, "quadrupole_splitting_mm_per_s": -0.76, "Vzz_1e21_V_per_m2": 8.47, "asymmetry": 0.7, "Vzz_axis": "at 54° to its shortest bond (to Pd)", "contact_hyperfine_field_T": null}}}, "ground_state": {"method": "r²SCAN", "program": "dft", "energy_above_hull_meV_per_atom": 89, "magnetic_order": "antiferromagnetic"}, "notes_on_the_results": {"notes": ["At Sn the calculation gives a contact hyperfine field of zero.", "By Löwdin's projections, Sn's valence shell holds 1.36 s and 3.18 p electrons, of which the p orbital along the axis of Vzz holds 1.01 electrons, and the two across it 1.09 each on average. These counts move charge from anions to cations, so they compare only between sites with like neighbours, and to about 0.03 electron. In our tests an imbalance of under 0.2 electron followed the gradient poorly. In a few test crystals an s electron was worth about +3.6 mm/s of shift, and a p electron −0.4.", "The remaining notes are on the crystal's structure and ground state.", "In its magnetic order, a distortion shifts atoms by up to 0.04 Å, which is averaged out in the structure that is given."]}, "run_times": {"this_property": ["r²SCAN single point with electric field gradients, 2 runs (32 atoms, spin-polarised): 2.8 min (108 k-points) and 5.2 min (192 k-points) on 16 vCPUs (Intel Xeon).", "r²SCAN single point (32 atoms, 192 k-points, spin-polarised): 6.1 min on 16 vCPUs (Intel Xeon).", "Together these used 3.7 vCPU-hours."]}}